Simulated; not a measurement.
{"formula": "FeSe3O9", "space_group": "Cc", "property": "relaxed structure and formation energy", "method": {"name": "r²SCAN+U (U = 2.5 eV on Fe)", "program": "dft", "known_error": "On oxides and halides with a U in our tests, it missed measured formation enthalpies by 0.03 eV per atom and volumes by 1% on average. Its competing phases and elements may have used any of our builds. Put on one zero, their energies agreed within 0.13 meV per atom in nine of ten, but about one magnetic run in fifty ended in another state."}, "notes": ["A learned potential took the relaxation's first steps, and DFT finished it. No distortion of lower symmetry was looked for, except any that an order of spins or orbitals brings, so the crystal may be unstable against one.", "The hull is built from a list of measured and predicted phases of these elements, in the same method. Most of those were relaxed by a learned potential and then loosely by DFT, which in a few left the potential's cell as it was.", "The energies of the metals with a U, and of O₂, F₂ and Cl₂, each have a shift that is fitted to measured formation enthalpies.", "A label such as Se1 counts that element's sites, in the structure's order.", "The formation energy is relative to Fe's fitted energy, trigonal Se and O₂'s fitted energy.", "In our tests on oxides, the gap in r²SCAN with a U missed measured ones by 0.5 eV on average, and was about as often too wide as too narrow.", "r²SCAN+U can choose the wrong magnetic order, or give one to a crystal that really has none."], "caution": "Some of these results are doubtful; see the notes after them.", "structure": {"cell": {"a": 14.088, "b": 6.277, "c": 10.263, "beta": 120.01}, "sites": [["Fe", "4a", 0, 0.2399, 0], ["Se", "4a", 0.107, 0.1056, 0.773], ["Se", "4a", 0.2435, 0.4863, 0.739], ["Se", "4a", 0.3907, 0.0489, 0.711], ["O", "4a", 0.0058, 0.1509, 0.8046], ["O", "4a", 0.0612, 0.0545, 0.5959], ["O", "4a", 0.1545, 0.3798, 0.7957], ["O", "4a", 0.1712, 0.3387, 0.1114], ["O", "4a", 0.2086, 0.0331, 0.3912], ["O", "4a", 0.273, 0.287, 0.6586], ["O", "4a", 0.3431, 0.4205, 0.3931], ["O", "4a", 0.4446, 0.0298, 0.8948], ["O", "4a", 0.4781, 0.1855, 0.684]], "relaxed_in": "r²SCAN+U (U = 2.5 eV on Fe)", "before_relaxation": {"source": "a calculated one from the Alexandria database", "space_group": "Cc", "cell": {"a": 14.301, "b": 6.521, "c": 10.405, "beta": 120.83}, "sites": [["Fe", "4a", 0, 0.2382, 0], ["Se", "4a", 0.1074, 0.1091, 0.7749], ["Se", "4a", 0.243, 0.4852, 0.7384], ["Se", "4a", 0.391, 0.0555, 0.7105], ["O", "4a", 0.0049, 0.1554, 0.8037], ["O", "4a", 0.0615, 0.0508, 0.5974], ["O", "4a", 0.1525, 0.3801, 0.7931], ["O", "4a", 0.1699, 0.3407, 0.1109], ["O", "4a", 0.2114, 0.0214, 0.3987], ["O", "4a", 0.2728, 0.2921, 0.657], ["O", "4a", 0.3435, 0.4224, 0.3953], ["O", "4a", 0.4463, 0.0257, 0.8952], ["O", "4a", 0.4801, 0.1875, 0.6863]]}}, "values": {"formation_energy_eV_per_atom": -0.823, "energy_above_hull_meV_per_atom": 125, "band_gap_eV": 1.54, "gap_is_direct": true, "least_direct_gap_eV": 1.54, "density_g_per_cm3": 3.69, "volume_Å3_per_atom": 15.11, "magnetic_order": "antiferromagnetic", "kind_of_order_is_decided_in_this_method": true, "net_moment_μB_per_formula_unit": 0.0, "dimensions_of_bonding": 3, "is_polar": true, "nearest_neighbours_Å": {"Se–O": 1.59, "Fe–O": 2.06}, "neighbours": {"Fe": "6 O at 2.06 to 2.18 Å [FeO₆ octahedron, angles 84 to 97°]", "Se1 and Se2": "4 O at 1.59 to 1.82 Å", "Se3": "3 O (1 at 1.63, 1 at 1.65 and 1 at 2.09 Å, the nearest two 106° apart)", "O1, O2, O4, O7, O8 and O9": "1 Se at 1.61 to 1.65 Å and 1 Fe at 2.06 to 2.18 Å (Se–O–Fe 120 to 147°)", "O3": "2 Se at 1.76 and 1.82 Å (127° apart)", "O5": "1 Se at 1.59 Å", "O6": "2 Se at 1.66 and 2.09 Å (141° apart)"}, "lowest_mixture_of_other_formulas": [{"formula": "Fe2(SeO4)3", "space_group": "P2_1/c", "share_of_atoms": 0.654, "formation_energy_eV_per_atom": -1.024, "structure_is_from": "the Materials Project"}, {"formula": "SeO2", "space_group": "P4_2/mbc", "share_of_atoms": 0.346, "formation_energy_eV_per_atom": -0.803, "structure_is_from": "the Materials Project"}], "energy_above_that_mixture_meV_per_atom": 125}, "notes_on_the_results": {"notes": ["Through its 6 O, Fe shares corners with 6 Se. Through its 4 O, Se1 shares corners with 2 Fe and 1 Se (Se–O–Se 127°). Through its 4 O, Se2 shares corners with 2 Fe and 2 Se (Se–O–Se 127 to 141°). Through its 3 O, Se3 shares corners with 2 Fe and 1 Se (Se–O–Se 141°).", "Another structure of this formula, one from the Materials Project in space group P2_1/c, lies 69 meV per atom below the crystal. That structure has a formation energy of −0.892 eV per atom and 16.0 Å³ per atom, and is listed with 52 atoms in its primitive cell. On its own mesh of k-points, that structure's gap is 2.4 eV in r²SCAN+U (a full calculation may find another magnetic order, and a gap that differs by about 1 eV). The Materials Project or the COD lists a sample in that space group.", "Occupations of the d shells' natural orbitals, out of 1 for each spin, with U = 2.5 eV on Fe: Fe, majority 1.00 × 3, 0.98 × 2 and minority 0.97, 0.11, 0.07, 0.03 × 2.", "The electrons with a U may settle in several states, and this is the lowest that a search found in this cell.", "The band gap is direct, at Γ."]}, "run_times": {"relaxation_and_ground_state": ["The learned potential PET-OMat, first guess at the structure, which DFT may not use (26 atoms): 12 s on 4 vCPUs (AMD EPYC).", "r²SCAN+U single point, 15 runs (spin-polarised): from 12 s (26 atoms, 15 k-points, light settings) to 97 s (26 atoms, 100 k-points) on 16 vCPUs (AMD EPYC), summing to 7.7 min.", "r²SCAN+U single point, 5 runs (26 atoms, 24 k-points, light settings): from 19 s to 62 s (spin-polarised) on 4 vCPUs (AMD EPYC), summing to 4.0 min.", "r²SCAN+U search for the lowest filling of the orbitals, 2 runs (26 atoms, 12 k-points, spin-polarised, light settings): 88 s to 8.4 min each on 4 vCPUs (AMD EPYC).", "r²SCAN+U relaxation (26 atoms, 30 k-points, spin-polarised, 9 steps): 54 s on 16 vCPUs (AMD EPYC).", "r²SCAN+U single point with band energies, 2 runs (26 atoms, 100 k-points, spin-polarised): 63 s (bands at 7 k-points) and 1.9 min (bands at 110 k-points) on 16 vCPUs (AMD EPYC).", "Together these used 4.0 vCPU-hours."]}}